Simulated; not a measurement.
{"formula": "Ti3Fe2Be", "space_group": "P4/mmm", "property": "relaxed structure and formation energy", "method": {"name": "r²SCAN", "program": "dft", "known_error": "On alloys and other crystals with few anions or none in our tests, it missed measured formation enthalpies by 0.05 eV per atom and volumes by 1.5% on average. Its competing phases and elements may have used any of our builds. Put on one zero, their energies agreed within 0.13 meV per atom in nine of ten, but about one magnetic run in fifty ended in another state."}, "notes": ["A learned potential took the relaxation's first steps, and DFT finished it. No distortion of lower symmetry was looked for, except any that an order of spins or orbitals brings, so the crystal may be unstable against one.", "The hull is built from a list of measured and predicted phases of these elements, in the same method. Most of those were relaxed by a learned potential and then loosely by DFT, which in a few left the potential's cell as it was.", "In our tests the cohesive energies of 22 transition metals missed by 0.4 eV per atom on average, and a compound carries its elements' errors in proportion.", "The states at the Fermi level are averaged over about 0.1 eV.", "A label such as Ti1 counts that element's sites, in the structure's order.", "The formation energy is relative to ω-Ti (lower in r²SCAN than its usual form), ferromagnetic bcc Fe and hcp Be.", "Our list of phases has no other structure of this formula, so none was compared.", "r²SCAN puts the magnetic metals Cr, Fe and Co too low in energy beside many of their compounds, so one that has been made can seem unstable, most of all where that element is among its competing phases. In our tests, the formation energies of CoSb, Co₂P, Zr₂Co, HfCo₂, FeGe, FeSi and Cr₃Si lay about 0.1 to 0.2 eV per atom above measured ones, but those of Pt's alloys with Cr or Fe (CrPt₃, FePt, FePt₃ and Fe₃Pt) lay about as far below."], "structure": {"cell": {"a": 2.944, "c": 8.749}, "sites": [["Ti", "1a", 0, 0, 0], ["Ti", "2g", 0, 0, 0.3341], ["Fe", "2h", 0.5, 0.5, 0.1689], ["Be", "1d", 0.5, 0.5, 0.5]], "relaxed_in": "r²SCAN", "before_relaxation": {"source": "a calculated one from the Alexandria database", "space_group": "P4/mmm", "cell": {"a": 2.959, "c": 8.761}, "sites": [["Ti", "1a", 0, 0, 0], ["Ti", "2g", 0, 0, 0.3353], ["Fe", "2h", 0.5, 0.5, 0.1693], ["Be", "1d", 0.5, 0.5, 0.5]]}}, "values": {"formation_energy_eV_per_atom": -0.209, "energy_above_hull_meV_per_atom": 6, "cohesive_energy_eV_per_atom": 4.74, "band_gap_eV": 0.0, "states_at_fermi_level_per_eV_per_atom": 0.15, "unenhanced_sommerfeld_coefficient_mJ_per_K2_per_mol_of_atoms": 0.34, "density_g_per_cm3": 5.79, "volume_Å3_per_atom": 12.64, "magnetic_order": "none", "dimensions_of_bonding": 3, "is_polar": false, "nearest_neighbours_Å": {"Ti–Fe": 2.53, "Ti–Be": 2.54}, "neighbours": {"Ti1": "8 Fe at 2.55 Å and 6 Ti (2 at 2.92 and 4 at 2.94 Å)", "Ti2": "4 Fe at 2.53 Å, 4 Be at 2.54 Å and 6 Ti (1 at 2.90, 1 at 2.92 and 4 at 2.94 Å)", "Fe": "8 Ti (4 at 2.53 and 4 at 2.55 Å), 1 Be at 2.90 Å and 5 Fe (4 at 2.94 and 1 at 2.96 Å)", "Be": "8 Ti at 2.54 Å and 2 Fe at 2.90 Å"}, "shortest_distances_of_other_pairs_Å": {"Be–Be": 2.94}, "lowest_mixture_of_other_formulas": [{"formula": "TiFe", "space_group": "Pm-3m", "share_of_atoms": 0.667, "formation_energy_eV_per_atom": -0.228, "structure_is_from": "the Materials Project"}, {"formula": "TiBe2", "space_group": "Fd-3m", "share_of_atoms": 0.25, "formation_energy_eV_per_atom": -0.251, "structure_is_from": "the Materials Project"}, {"formula": "Ti", "share_of_atoms": 0.083}], "energy_above_that_mixture_meV_per_atom": 6}, "notes_on_the_results": {"notes": ["The relaxed crystal is itself among the listed phases, one from Alexandria.", "No lower state came from starting with parallel or opposed spins.", "It has no gap, as the valence and conduction bands overlap, by at least 0.45 eV."]}, "run_times": {"relaxation_and_ground_state": ["The learned potential PET-OMat, first guess at the structure, which DFT may not use (6 atoms): 8 s on 4 vCPUs (Intel Xeon).", "r²SCAN single point, 18 runs: from 2 s (6 atoms, 432 k-points, light settings) to 57 s (12 atoms, 200 k-points, spin-polarised, light settings) on 4 vCPUs, summing to 6.2 min.", "r²SCAN relaxation, 2 runs (6 atoms): 8 s (486 k-points, 8 steps) and 19 s (1,152 k-points, 4 steps) on 4 vCPUs.", "r²SCAN relaxation, 4 runs (spin-polarised): from 20 s (6 atoms, 432 k-points, 10 steps) to 45 s (12 atoms, 243 k-points, 8 steps) on 16 vCPUs (Intel Xeon), summing to 2.0 min.", "r²SCAN single point, 3 runs (6 atoms, spin-polarised, light settings): from 9 s (400 k-points) to 42 s (392 k-points) on 4 vCPUs, summing to 78 s.", "r²SCAN single point with band energies, 3 runs (6 atoms, 588 k-points): from 8 s (bands at 33 k-points) to 17 s (bands at 256 k-points) on 4 vCPUs (Intel Xeon), summing to 39 s.", "r²SCAN single point with band energies (6 atoms, 588 k-points, bands at 838 k-points): 21 s on 16 vCPUs (Intel Xeon).", "Together these used 73 vCPU-minutes."]}}